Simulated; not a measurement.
{"material": "Si₀.₉₃₇₅Ge₀.₀₆₂₅/Si₀.₇₁₈₇₅Ge₀.₂₈₁₂₅ on Si(001)", "family": "junctions of silicon, germanium and tin", "design": {"substrate": "Si", "face": "001", "first": "Si0.9375Ge0.0625", "second": "Si0.71875Ge0.28125"}, "junction": "Si₀.₉₃₇₅Ge₀.₀₆₂₅/Si₀.₇₁₈₇₅Ge₀.₂₈₁₂₅ on Si(001)", "substrate": "Si", "face": "001", "method": "VASP. Each layer is strained to the substrate's lattice and relaxed in r²SCAN+rVV10. Its band edges are HSE06's, plus the shift that spin–orbit coupling gives the valence edge in r²SCAN. A superlattice of the two, relaxed in r²SCAN, lines them up. An alloy's conduction edge is the centre of its lowest unfolded valley. Its valence edge comes from the centre of its cell's three top levels, split again by the standard three-band formula, with its parents' calculated splitting under this strain and the cell's own strength of spin–orbit coupling.", "check_against_measurements": {"summary": "Against 19 measured junctions on (001), the barrier for holes missed by 0.10 eV on average, which passed narrowly. Most were measured by only one laboratory each, 17 have pure silicon as one side, and only three differ in tin, by up to 10%. The four barriers for electrons all join silicon to alloys with at most 35% germanium, so those in germanium-rich or tin alloys are unchecked, as are junctions of germanium with its tin alloys, the (110) face and the gaps.", "properties": {"barrier for holes": {"bar": "met", "least_change_taken_as_resolved": "0.2 eV"}, "barrier for electrons": {"bar": "missed, with only four measured junctions against the six needed, though those were 0.05 eV off on average", "least_change_taken_as_resolved": "0.2 eV"}}}, "limits": "The atoms are at rest and the interfaces abrupt. Each layer is taken as coherent and uniform, whether or not it could be grown so. This method's gaps are mostly too small, by up to about 0.3 eV in cubic III–V compounds, 0.5 in cubic II–VI ones and 0.9 in ZnO, so it can close a narrow gap that is really open. Against the centre of the top levels in cells of 256 atoms, in r²SCAN without spin–orbit coupling, an alloy's valence edge was mostly within 0.04 eV, but up to 0.12 too low in alloys of very unlike anions, whose highest, partly localised level lay up to 0.18 above it. The small cell also mixes the valleys, so the conduction edge can lie 0.3 eV above the cell's lowest level, and is then uncertain by about 0.1.", "definition": "A barrier is the step in energy that a carrier meets in passing from the first layer into the second, as the mean of the superlattice's two interfaces. For electrons it is the second layer's conduction edge less the first's, and for holes the first layer's valence edge less the second's.", "barriers_eV": {"HSE06": {"electrons": 0.072, "holes": -0.21}, "HSE06 with spin–orbit coupling": {"electrons": 0.072, "holes": -0.231}}, "alignment_as_calculated": "of type II, with electrons in the first layer and holes in the second, whose edges lie 0.84 eV apart, though its smaller barrier is near enough to zero for the method's error to change the type", "first_layer": {"material": "Si0.9375Ge0.0625", "cell": "one special quasirandom structure of 32 atoms", "unstrained_a_by_Vegards_law_A": 5.445, "mean_strain_in_plane_percent": -0.24, "strain_along_growth_axis_percent": 0.15, "mean_tensile_stress_in_plane_GPa": -0.4, "mean_bond_lengths_A": {"Si–Ge": 2.383, "Si–Si": 2.351}, "band_gap_eV": {"HSE06": 1.095, "HSE06 with spin–orbit coupling": 1.073}, "HSE06_valleys_above_conduction_edge_eV": {"Δ": [0.0, 0.0, 0.03], "X": [0.13, 0.11, 0.15], "L": [1.04, 1.04, 1.04, 1.04], "Γ": [2.16]}, "splitting_of_top_two_valence_bands_from_its_parents_under_this_strain_eV": 0.018, "small_cells_own_highest_level_above_the_valence_edge_eV": -0.0, "structure_before_relaxing": {"cell_A": [[7.682, 0.0, 0.0], [0.0, 7.682, 0.0], [0.0, 0.0, 10.914]], "symbols": ["Si", "Si", "Si", "Si", "Si", "Si", "Si", "Si", "Si", "Si", "Si", "Si", "Si", "Si", "Si", "Si", "Si", "Si", "Si", "Si", "Si", "Ge", "Si", "Si", "Si", "Si", "Si", "Si", "Si", "Si", "Si", "Ge"], "positions_A": [[0.0, 0.0, 0.682], [1.92, 0.0, 2.046], [1.92, 1.92, 3.411], [0.0, 1.92, 4.775], [0.0, 0.0, 6.139], [1.92, 0.0, 7.504], [1.92, 1.92, 8.868], [0.0, 1.92, 10.232], [0.0, 3.841, 0.682], [1.92, 3.841, 2.046], [1.92, 5.762, 3.411], [0.0, 5.762, 4.775], [0.0, 3.841, 6.139], [1.92, 3.841, 7.504], [1.92, 5.762, 8.868], [0.0, 5.762, 10.232], [3.841, 0.0, 0.682], [5.762, 0.0, 2.046], [5.762, 1.92, 3.411], [3.841, 1.92, 4.775], [3.841, 0.0, 6.139], [5.762, 0.0, 7.504], [5.762, 1.92, 8.868], [3.841, 1.92, 10.232], [3.841, 3.841, 0.682], [5.762, 3.841, 2.046], [5.762, 5.762, 3.411], [3.841, 5.762, 4.775], [3.841, 3.841, 6.139], [5.762, 3.841, 7.504], [5.762, 5.762, 8.868], [3.841, 5.762, 10.232]]}, "structure_after_relaxing": {"cell_A": [[7.682, 0.0, 0.0], [0.0, 7.682, 0.0], [0.0, 0.0, 10.907]], "symbols": ["Si", "Si", "Si", "Si", "Si", "Si", "Si", "Si", "Si", "Si", "Si", "Si", "Si", "Si", "Si", "Si", "Si", "Si", "Si", "Si", "Si", "Ge", "Si", "Si", "Si", "Si", "Si", "Si", "Si", "Si", "Si", "Ge"], "positions_A": [[-0.0, 0.001, 0.68], [1.917, 0.004, 2.049], [1.917, 1.924, 3.408], [0.003, 1.924, 4.767], [0.023, 0.004, 6.111], [1.917, 0.003, 7.493], [1.92, 1.921, 8.862], [0.003, 1.924, 10.229], [0.004, 3.84, 0.685], [1.917, 3.838, 2.049], [1.921, 5.758, 3.403], [0.003, 5.758, 4.766], [0.001, 3.837, 6.131], [1.917, 3.838, 7.494], [1.898, 5.761, 8.842], [0.004, 5.758, 10.229], [3.841, 0.023, 0.701], [5.765, 0.004, 2.05], [5.765, 1.92, 3.414], [3.837, 1.924, 4.768], [3.817, -0.0, 6.116], [5.765, 0.003, 7.493], [5.762, 1.943, 8.881], [3.838, 1.924, 10.23], [3.838, 3.818, 0.706], [5.765, 3.838, 2.05], [5.761, 5.762, 3.408], [3.837, 5.758, 4.767], [3.84, 3.841, 6.136], [5.765, 3.837, 7.495], [5.785, 5.738, 8.862], [3.838, 5.758, 10.23]]}}, "second_layer": {"material": "Si0.71875Ge0.28125", "cell": "one special quasirandom structure of 32 atoms", "unstrained_a_by_Vegards_law_A": 5.493, "mean_strain_in_plane_percent": -1.11, "strain_along_growth_axis_percent": 0.62, "mean_tensile_stress_in_plane_GPa": -1.8, "mean_bond_lengths_A": {"Ge–Ge": 2.413, "Si–Ge": 2.383, "Si–Si": 2.345}, "band_gap_eV": {"HSE06": 0.957, "HSE06 with spin–orbit coupling": 0.915}, "HSE06_valleys_above_conduction_edge_eV": {"Δ": [0.0, 0.0, 0.14], "X": [0.11, 0.12, 0.22], "L": [0.84, 0.84, 0.83, 0.84], "Γ": [2.12]}, "splitting_of_top_two_valence_bands_from_its_parents_under_this_strain_eV": 0.059, "small_cells_own_highest_level_above_the_valence_edge_eV": -0.001, "structure_before_relaxing": {"cell_A": [[7.682, 0.0, 0.0], [0.0, 7.682, 0.0], [0.0, 0.0, 11.102]], "symbols": ["Si", "Si", "Si", "Si", "Ge", "Si", "Si", "Ge", "Si", "Si", "Si", "Si", "Si", "Ge", "Si", "Si", "Ge", "Si", "Si", "Si", "Ge", "Ge", "Ge", "Si", "Si", "Si", "Ge", "Si", "Si", "Si", "Ge", "Si"], "positions_A": [[0.0, 0.0, 0.694], [1.92, 0.0, 2.082], [1.92, 1.92, 3.469], [0.0, 1.92, 4.857], [0.0, 0.0, 6.245], [1.92, 0.0, 7.633], [1.92, 1.92, 9.02], [0.0, 1.92, 10.408], [0.0, 3.841, 0.694], [1.92, 3.841, 2.082], [1.92, 5.762, 3.469], [0.0, 5.762, 4.857], [0.0, 3.841, 6.245], [1.92, 3.841, 7.633], [1.92, 5.762, 9.02], [0.0, 5.762, 10.408], [3.841, 0.0, 0.694], [5.762, 0.0, 2.082], [5.762, 1.92, 3.469], [3.841, 1.92, 4.857], [3.841, 0.0, 6.245], [5.762, 0.0, 7.633], [5.762, 1.92, 9.02], [3.841, 1.92, 10.408], [3.841, 3.841, 0.694], [5.762, 3.841, 2.082], [5.762, 5.762, 3.469], [3.841, 5.762, 4.857], [3.841, 3.841, 6.245], [5.762, 3.841, 7.633], [5.762, 5.762, 9.02], [3.841, 5.762, 10.408]]}, "structure_after_relaxing": {"cell_A": [[7.682, 0.0, 0.0], [0.0, 7.682, 0.0], [0.0, 0.0, 11.054]], "symbols": ["Si", "Si", "Si", "Si", "Ge", "Si", "Si", "Ge", "Si", "Si", "Si", "Si", "Si", "Ge", "Si", "Si", "Ge", "Si", "Si", "Si", "Ge", "Ge", "Ge", "Si", "Si", "Si", "Ge", "Si", "Si", "Si", "Ge", "Si"], "positions_A": [[0.007, -0.021, 0.724], [1.901, -0.003, 2.109], [1.917, 1.935, 3.444], [0.004, 1.948, 4.805], [0.039, 0.004, 6.192], [1.925, -0.0, 7.642], [1.941, 1.909, 8.986], [0.03, 1.923, 10.395], [0.013, 3.861, 0.721], [1.923, 3.844, 2.078], [1.92, 5.747, 3.449], [0.027, 5.734, 4.826], [-0.011, 3.838, 6.192], [1.921, 3.841, 7.594], [1.917, 5.773, 9.008], [0.024, 5.757, 10.4], [3.834, 0.003, 0.701], [5.781, 0.02, 2.078], [5.765, 1.928, 3.442], [3.837, 1.945, 4.799], [3.803, -0.0, 6.186], [5.758, -0.005, 7.594], [5.74, 1.959, 8.985], [3.813, 1.948, 10.373], [3.826, 3.839, 0.7], [5.758, 3.822, 2.047], [5.761, 5.755, 3.449], [3.814, 5.737, 4.82], [3.853, 3.841, 6.186], [5.762, 3.846, 7.546], [5.765, 5.723, 9.008], [3.817, 5.735, 10.378]]}}, "superlattice_before_relaxing": {"cell_A": [[7.682, 0.0, 0.0], [0.0, 7.682, 0.0], [0.0, 0.0, 32.94]], "symbols": ["Si", "Si", "Si", "Si", "Si", "Si", "Si", "Si", "Si", "Si", "Si", "Si", "Si", "Si", "Si", "Si", "Si", "Si", "Si", "Si", "Si", "Ge", "Si", "Si", "Si", "Si", "Si", "Si", "Si", "Si", "Si", "Ge", "Si", "Si", "Si", "Si", "Si", "Si", "Si", "Si", "Si", "Si", "Si", "Si", "Si", "Si", "Si", "Si", "Si", "Si", "Si", "Si", "Ge", "Si", "Si", "Ge", "Si", "Si", "Si", "Si", "Si", "Ge", "Si", "Si", "Ge", "Si", "Si", "Si", "Ge", "Ge", "Ge", "Si", "Si", "Si", "Ge", "Si", "Si", "Si", "Ge", "Si", "Si", "Si", "Si", "Si", "Si", "Si", "Si", "Si", "Ge", "Si", "Si", "Si", "Si", "Si", "Ge", "Si"], "positions_A": [[7.682, 0.001, 0.68], [1.917, 0.004, 2.049], [1.917, 1.924, 3.408], [0.003, 1.924, 4.767], [0.023, 0.004, 6.111], [1.917, 0.003, 7.493], [1.92, 1.921, 8.862], [0.003, 1.924, 10.229], [0.004, 3.84, 0.685], [1.917, 3.838, 2.049], [1.921, 5.758, 3.403], [0.003, 5.758, 4.766], [0.001, 3.837, 6.131], [1.917, 3.838, 7.494], [1.898, 5.761, 8.842], [0.004, 5.758, 10.229], [3.841, 0.023, 0.701], [5.765, 0.004, 2.05], [5.765, 1.92, 3.414], [3.837, 1.924, 4.768], [3.817, 7.682, 6.116], [5.765, 0.003, 7.493], [5.762, 1.943, 8.881], [3.838, 1.924, 10.23], [3.838, 3.818, 0.706], [5.765, 3.838, 2.05], [5.761, 5.762, 3.408], [3.837, 5.758, 4.767], [3.84, 3.841, 6.136], [5.765, 3.837, 7.495], [5.785, 5.738, 8.862], [3.838, 5.758, 10.23], [7.682, 0.001, 11.587], [1.917, 0.004, 12.956], [1.917, 1.924, 14.315], [0.003, 1.924, 15.674], [0.004, 3.84, 11.592], [1.917, 3.838, 12.956], [1.921, 5.758, 14.309], [0.003, 5.758, 15.673], [3.841, 0.023, 11.607], [5.765, 0.004, 12.956], [5.765, 1.92, 14.321], [3.837, 1.924, 15.674], [3.838, 3.818, 11.612], [5.765, 3.838, 12.957], [5.761, 5.762, 14.315], [3.837, 5.758, 15.674], [0.007, 7.661, 17.084], [1.901, 7.679, 18.469], [1.917, 1.935, 19.804], [0.004, 1.948, 21.165], [0.039, 0.004, 22.552], [1.925, 7.682, 24.002], [1.941, 1.909, 25.346], [0.03, 1.923, 26.755], [0.013, 3.861, 17.081], [1.923, 3.844, 18.438], [1.92, 5.747, 19.809], [0.027, 5.734, 21.186], [7.671, 3.838, 22.552], [1.921, 3.841, 23.954], [1.917, 5.773, 25.368], [0.024, 5.757, 26.76], [3.834, 0.003, 17.061], [5.781, 0.02, 18.438], [5.765, 1.928, 19.802], [3.837, 1.945, 21.159], [3.803, 7.682, 22.546], [5.758, 7.677, 23.953], [5.74, 1.959, 25.345], [3.813, 1.948, 26.733], [3.826, 3.839, 17.06], [5.758, 3.822, 18.407], [5.761, 5.755, 19.809], [3.814, 5.737, 21.18], [3.853, 3.841, 22.546], [5.762, 3.846, 23.906], [5.765, 5.723, 25.368], [3.817, 5.735, 26.738], [0.007, 7.661, 28.137], [1.901, 7.679, 29.522], [1.917, 1.935, 30.857], [0.004, 1.948, 32.219], [0.013, 3.861, 28.135], [1.923, 3.844, 29.491], [1.92, 5.747, 30.863], [0.027, 5.734, 32.239], [3.834, 0.003, 28.115], [5.781, 0.02, 29.492], [5.765, 1.928, 30.856], [3.837, 1.945, 32.213], [3.826, 3.839, 28.114], [5.758, 3.822, 29.461], [5.761, 5.755, 30.863], [3.814, 5.737, 32.234]]}, "superlattice_after_relaxing": {"cell_A": [[7.682, 0.0, 0.0], [0.0, 7.682, 0.0], [0.0, 0.0, 32.94]], "symbols": ["Si", "Si", "Si", "Si", "Si", "Si", "Si", "Si", "Si", "Si", "Si", "Si", "Si", "Si", "Si", "Si", "Si", "Si", "Si", "Si", "Si", "Ge", "Si", "Si", "Si", "Si", "Si", "Si", "Si", "Si", "Si", "Ge", "Si", "Si", "Si", "Si", "Si", "Si", "Si", "Si", "Si", "Si", "Si", "Si", "Si", "Si", "Si", "Si", "Si", "Si", "Si", "Si", "Ge", "Si", "Si", "Ge", "Si", "Si", "Si", "Si", "Si", "Ge", "Si", "Si", "Ge", "Si", "Si", "Si", "Ge", "Ge", "Ge", "Si", "Si", "Si", "Ge", "Si", "Si", "Si", "Ge", "Si", "Si", "Si", "Si", "Si", "Si", "Si", "Si", "Si", "Ge", "Si", "Si", "Si", "Si", "Si", "Ge", "Si"], "positions_A": [[7.683, 0.005, 0.673], [1.921, 0.006, 2.037], [1.922, 1.926, 3.397], [0.002, 1.925, 4.75], [0.024, 0.004, 6.099], [1.916, 0.004, 7.485], [1.92, 1.921, 8.858], [0.004, 1.923, 10.228], [-0.0, 3.836, 0.678], [1.923, 3.835, 2.03], [1.921, 5.756, 3.387], [0.004, 5.757, 4.754], [-0.0, 3.837, 6.121], [1.916, 3.837, 7.487], [1.897, 5.761, 8.836], [0.004, 5.759, 10.226], [3.84, 0.007, 0.674], [5.761, 0.0, 2.035], [5.759, 1.92, 3.397], [3.838, 1.924, 4.76], [3.817, 7.681, 6.107], [5.765, 0.003, 7.487], [5.761, 1.944, 8.88], [3.836, 1.925, 10.233], [3.841, 3.834, 0.669], [5.759, 3.84, 2.035], [5.76, 5.762, 3.398], [3.836, 5.757, 4.757], [3.84, 3.842, 6.129], [5.765, 3.837, 7.489], [5.785, 5.737, 8.858], [3.837, 5.757, 10.231], [7.682, -0.0, 11.588], [1.915, 0.002, 12.96], [1.91, 1.921, 14.321], [0.004, 1.917, 15.695], [0.005, 3.841, 11.589], [1.91, 3.839, 12.965], [1.916, 5.761, 14.324], [-0.002, 5.765, 15.694], [3.841, 0.024, 11.611], [5.766, 0.004, 12.96], [5.772, 1.921, 14.325], [3.837, 1.941, 15.663], [3.836, 3.817, 11.621], [5.772, 3.837, 12.958], [5.766, 5.76, 14.318], [3.843, 5.741, 15.671], [0.004, 7.685, 17.064], [1.897, 7.683, 18.457], [1.917, 1.939, 19.792], [0.007, 1.95, 21.162], [0.042, 0.004, 22.552], [1.926, 7.681, 24.008], [1.942, 1.91, 25.353], [0.032, 1.926, 26.768], [-0.0, 3.838, 17.048], [1.92, 3.84, 18.406], [1.916, 5.742, 19.789], [0.031, 5.732, 21.182], [7.672, 3.838, 22.551], [1.922, 3.842, 23.957], [1.918, 5.772, 25.376], [0.026, 5.754, 26.772], [3.837, 0.004, 17.06], [5.785, 0.025, 18.434], [5.766, 1.928, 19.803], [3.834, 1.946, 21.156], [3.8, 7.68, 22.543], [5.758, 7.677, 23.956], [5.74, 1.962, 25.352], [3.811, 1.952, 26.745], [3.841, 3.836, 17.044], [5.762, 3.817, 18.404], [5.766, 5.756, 19.802], [3.81, 5.736, 21.167], [3.852, 3.843, 22.543], [5.762, 3.847, 23.906], [5.765, 5.72, 25.375], [3.815, 5.731, 26.75], [0.007, 7.66, 28.147], [1.901, 7.678, 29.532], [1.916, 1.92, 30.884], [-0.004, 1.924, 32.245], [0.018, 3.863, 28.158], [1.924, 3.845, 29.53], [1.922, 5.761, 30.895], [0.02, 5.758, 32.269], [3.835, 0.003, 28.123], [5.782, 0.019, 29.502], [5.766, 1.925, 30.868], [3.844, 1.918, 32.236], [3.821, 3.839, 28.135], [5.757, 3.822, 29.478], [5.76, 5.758, 30.88], [3.82, 5.764, 32.27]]}, "run_times": ["r²SCAN+rVV10 relaxation of a strained layer in VASP, 2 runs (32 atoms): 777 to 1,381 s each on 16 vCPUs (AMD EPYC).", "r²SCAN and HSE06 levels of a strained layer in VASP, 2 runs (32 atoms): 437 to 746 s each on 16 vCPUs (AMD EPYC).", "r²SCAN levels of a strained layer, without and with spin–orbit coupling, in VASP, 2 runs (32 atoms): 232 to 443 s each on 16 vCPUs (AMD EPYC).", "r²SCAN relaxation of the superlattice in VASP (96 atoms): 399 s on 60 vCPUs (AMD EPYC)."]}